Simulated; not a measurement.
{"material": "Li", "structure_type": "space group R-3m", "space_group": "R-3m (166)", "method": "Plane-wave PAW DFT, on a perfect, fully ordered crystal. r²SCAN, PBEsol and RPBE each relaxed it at 0 K within its space group, and searched its primitive cell for a lower electronic or magnetic state. Each keeps its own lattice. The main method is r²SCAN, whose lattice and moments any further method takes, with no such search. Spin–orbit coupling is left out unless it's named. Each film or square line is a flawless single crystal at 295 K, with the bulk's bands, and with walls that are assumed to scatter every electron diffusely. Grain boundaries, liners, surface states and confinement are left out, so the narrowest widths only show that model's limit. It's solved in the relaxation-time approximation, in which each state takes the transport time of the nearest patch of the Fermi surface in the bulk's full Boltzmann solution for scattering by phonons. A mean is over 192 evenly spread orientations, as for long grains in series.", "lab_check": "This model passed its lab check on elemental metals' films. With diffuse faces the main method differed from 16 measured rises in resistivity of thin single-crystal films, of 6 elemental metals and nearly all from one laboratory, by 39% on average (12 too low), where our limit for passing is 50%, and gave about half of the one magnet's. It differed from 12 less certain values by a factor of 1.5 on average. An earlier study of this model missed a stricter limit on more films. Lines are unchecked. No compound has a firm check.", "conventional_cell_by_method": {"r²SCAN": {"a_A": 3.098, "c_A": 22.7677}, "PBEsol": {"a_A": 3.0566, "c_A": 22.4787}, "RPBE": {"a_A": 3.0987, "c_A": 22.7807}}, "primitive_cell_in_r²SCAN": {"vectors_A": [[1.549, 0.8943, 7.5892], [-1.549, 0.8943, 7.5892], [0.0, -1.7886, 7.5892]], "fractional_sites": [["Li", 0.0, 0.0, 0.0], ["Li", 0.2222, 0.2222, 0.2222], ["Li", 0.7778, 0.7778, 0.7778]]}, "largest_difference_from_a_fuller_solution_on_the_Cartesian_axes_at_5_to_20_nm_percent": {"r²SCAN": 1.3, "PBEsol": 1.3, "RPBE": 1.5}, "widths_nm": [2, 3, 4, 5, 7, 10, 15, 20, 30, 50], "mean_resistivity_uohm_cm": {"r²SCAN": {"bulk": 9.15, "film": [30.2, 23.9, 20.6, 18.5, 15.9, 13.9, 12.3, 11.5, 10.6, 10.0], "line": [56.8, 41.2, 33.3, 28.5, 22.9, 18.7, 15.4, 13.7, 12.1, 10.8]}, "PBEsol": {"bulk": 10.1, "film": [31.1, 24.8, 21.4, 19.3, 16.8, 14.8, 13.1, 12.3, 11.5, 10.9], "line": [57.0, 41.6, 33.8, 29.0, 23.6, 19.4, 16.2, 14.5, 13.0, 11.7]}, "RPBE": {"bulk": 9.49, "film": [30.7, 24.3, 21.0, 18.8, 16.3, 14.2, 12.6, 11.8, 11.0, 10.3], "line": [57.2, 41.6, 33.6, 28.8, 23.2, 19.0, 15.7, 14.1, 12.4, 11.2]}}, "least_and_most_of_the_orientations_tried_in_r²SCAN_uohm_cm": {"film": {"5 nm": [16.2, 20.5], "10 nm": [12.7, 14.9], "20 nm": [10.8, 12.1]}, "line": {"5 nm": [26.4, 32.8], "10 nm": [17.6, 20.4], "20 nm": [13.2, 14.5]}}, "by_top_face_in_r²SCAN_uohm_cm": {"(0001), with the current along [11-20]": {"film": {"5 nm": 19.9, "10 nm": 14.8, "20 nm": 12.0}, "line": {"5 nm": 27.2, "10 nm": 18.5, "20 nm": 13.9}}, "(0001), with the current at right angles to [11-20]": {"film": {"5 nm": 19.9, "10 nm": 14.8, "20 nm": 12.0}, "line": {"5 nm": 32.1, "10 nm": 20.3, "20 nm": 14.5}}, "(10-10), with the current along [-12-10]": {"film": {"5 nm": 16.4, "10 nm": 13.1, "20 nm": 11.3}, "line": {"5 nm": 27.2, "10 nm": 18.5, "20 nm": 13.9}}, "(10-10), with the current at right angles to [-12-10]": {"film": {"5 nm": 19.5, "10 nm": 14.3, "20 nm": 11.4}, "line": {"5 nm": 32.8, "10 nm": 20.3, "20 nm": 14.2}}, "(11-20), with the current along [1-100]": {"film": {"5 nm": 20.4, "10 nm": 14.8, "20 nm": 11.8}, "line": {"5 nm": 32.1, "10 nm": 20.3, "20 nm": 14.5}}, "(11-20), with the current at right angles to [1-100]": {"film": {"5 nm": 20.0, "10 nm": 14.4, "20 nm": 11.5}, "line": {"5 nm": 32.7, "10 nm": 20.3, "20 nm": 14.2}}, "(10-11), with the current along [-12-10]": {"film": {"5 nm": 16.6, "10 nm": 13.2, "20 nm": 11.3}, "line": {"5 nm": 27.2, "10 nm": 18.5, "20 nm": 13.9}}, "(10-11), with the current at right angles to [-12-10]": {"film": {"5 nm": 19.3, "10 nm": 14.2, "20 nm": 11.4}, "line": {"5 nm": 32.4, "10 nm": 20.2, "20 nm": 14.1}}}, "mean_resistivity_of_a_10_nm_line": {"range_across_methods_as_percent_of_their_mean": 3.8, "over_copper's_in_the_same_functional": {"r²SCAN": 2.3, "PBEsol": 2.42, "RPBE": 2.19}}, "mean_resistivity_of_a_5_nm_line": {"range_across_methods_as_percent_of_their_mean": 2.0, "over_copper's_in_the_same_functional": {"r²SCAN": 1.96, "PBEsol": 2.02, "RPBE": 1.87}}, "run_times": ["r²SCAN relaxation of the crystal, with a search for lower electronic states, in the DFT code (3 atoms): 90 s on 32 vCPUs (Intel Xeon).", "PBEsol relaxation of the crystal, with a search for lower electronic states, in the DFT code (3 atoms): 34 s on 32 vCPUs (AMD EPYC).", "RPBE relaxation of the crystal, with a search for lower electronic states, in the DFT code (3 atoms): 40 s on 32 vCPUs (Intel Xeon).", "r²SCAN phonons and phonon-limited resistivity, in the DFT code (3 atoms): 70 s on one H100.", "PBEsol phonons and phonon-limited resistivity, in the DFT code (3 atoms): 52 s on one H100.", "RPBE phonons and phonon-limited resistivity, in the DFT code (3 atoms): 50 s on one H100."]}